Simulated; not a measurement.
{"formula": "CuAu2InO6", "space_group": "C2/c", "property": "Mössbauer parameters", "of": {"nucleus": "197Au"}, "method": {"name": "r²SCAN+rVV10", "program": "dft", "known_error": "Those of linear gold(I) were 11 to 38% too small, and those of square-planar gold(III) up to 1.9 mm/s off, most of all where the measured one is near zero."}, "notes": ["Spin–orbit coupling is left out, which can move the gradients at and beside Au and In. In our tests it moved some heavy elements' by next to nothing, and Bi's in Bi₂Se₃ by over half."], "structure": {"cell": {"a": 11.457, "b": 6.512, "c": 7.003, "beta": 103.88}, "sites": [["Cu", "4e", 0, 0.1211, 0.25], ["Au", "8f", 0.2469, 0.3653, 0.2445], ["In", "4e", 0, 0.6303, 0.25], ["O", "8f", 0.0691, 0.3318, 0.1351], ["O", "8f", 0.0792, 0.0898, 0.6484], ["O", "8f", 0.1953, 0.3879, 0.8589]], "relaxed_in": "r²SCAN+U+rVV10 (U = 3 eV on Cu)", "starting_structure": "a calculated one from the Alexandria database"}, "values": {"sites": {"Au": {"isomer_shift_mm_per_s": null, "quadrupole_splitting_mm_per_s": 2.07, "Vzz_1e21_V_per_m2": 18.8, "asymmetry": 0.48, "Vzz_axis": "at 77° to its shortest bond (to O)"}}}, "ground_state": {"method": "r²SCAN+U+rVV10", "program": "dft", "energy_above_hull_meV_per_atom": 64, "magnetic_order": "none"}, "notes_on_the_results": {"notes": ["The parameters are for atoms at rest. Velocities are for the γ ray of 77.3 keV. They are calculated without the U, on the structure that r²SCAN+U+rVV10 gave. The splitting has the sign of eQVzz, for the ground level's tabulated quadrupole moment Q of +547 mb (Stone, IAEA, INDC(NDS)-0833, 2021).", "At Au the isomer shift comes out as +1.60 mm/s.", "By Löwdin's projections in the DFT code, Au's d orbitals hold 8.96 electrons, and dxy + dx²−y² − (dxz + dyz)/2 − dz² is −0.47, with z along the axis of Vzz. These counts move charge from anions to cations, so they compare only between sites with like neighbours, and to about 0.03 electron. A positive imbalance makes Vzz more positive, but uneven p orbitals, which aren't counted, often outweigh it.", "The isomer shift is against a source in Pt, from the density at the nucleus by a straight line that is fitted to the measured shifts of 12 sites. It misses those by nearly a fifth of their range, so the shift isn't given as a value.", "The remaining notes are on the crystal's structure and ground state.", "r²SCAN+U+rVV10 puts Cu's and Ag's filled d levels too high, so such a compound's gap is typically 0.8 to 1.5 eV too narrow, and can close."]}, "run_times": {"this_property": ["r²SCAN+rVV10 single point with electric field gradients (20 atoms, 180 k-points): 62 s on 4 vCPUs (Intel Xeon).", "r²SCAN+rVV10 single point (20 atoms, 48 k-points): 15 s on 4 vCPUs (AMD EPYC).", "r²SCAN+rVV10 single point (20 atoms, 180 k-points): 12 s on 16 vCPUs (AMD EPYC).", "r²SCAN+rVV10 single point (20 atoms, 180 k-points): 22 s on 16 vCPUs (AMD EPYC).", "Together these used 14 vCPU-minutes."]}}